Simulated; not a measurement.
{"formula": "BaLa4Cu5O12", "space_group": "P4/m", "property": "relaxed structure and formation energy", "method": {"name": "r²SCAN", "program": "dft", "known_error": "On oxides and halides in our tests, it missed measured formation enthalpies by 0.07 eV per atom and volumes by 1% on average. Its competing phases and elements may have used any of our builds. Put on one zero, their energies agreed within 0.13 meV per atom in nine of ten, but about one magnetic run in fifty ended in another state."}, "notes": ["A learned potential took the relaxation's first steps, and DFT finished it. No distortion of lower symmetry was looked for, except any that an order of spins or orbitals brings, so the crystal may be unstable against one.", "The hull is built from a list of measured and predicted phases of these elements, in the same method. Most of those were relaxed by a learned potential and then loosely by DFT, which in a few left the potential's cell as it was.", "In our tests the cohesive energies of 22 transition metals missed by 0.4 eV per atom on average, and a compound carries its elements' errors in proportion.", "A label such as Cu1 counts that element's sites, in the structure's order.", "The formation energy is relative to bcc Ba, double hcp La, fcc Cu and O₂ molecules.", "Our list of phases has no other structure of this formula, so none was compared.", "The relaxed crystal is itself among the listed phases, one from the Materials Project.", "r²SCAN binds monovalent Cu in oxides too weakly against divalent Cu and the metal, by about 0.1 eV for each Cu atom in our test against measurement. So it makes Cu₂O unstable against CuO and Cu, though the real one is stable.", "Its gap is called direct or indirect in the zone of the magnetic cell, which is twice as large as the crystal's primitive cell and folds its bands.", "r²SCAN can choose the wrong magnetic order, or give one to a crystal that really has none."], "caution": "Some of these results are doubtful; see the notes after them.", "structure": {"cell": {"a": 8.661, "c": 3.846}, "sites": [["Ba", "1a", 0, 0, 0], ["La", "4j", 0.2022, 0.3733, 0], ["Cu", "1d", 0.5, 0.5, 0.5], ["Cu", "4k", 0.0945, 0.6688, 0.5], ["O", "4j", 0.0901, 0.6533, 0], ["O", "4k", 0.1046, 0.2334, 0.5], ["O", "4k", 0.2881, 0.5558, 0.5]], "relaxed_in": "r²SCAN", "before_relaxation": {"source": "a calculated one from the Materials Project", "space_group": "P4/m", "cell": {"a": 8.723, "c": 3.884}, "sites": [["Ba", "1a", 0, 0, 0], ["La", "4j", 0.2014, 0.3739, 0], ["Cu", "1d", 0.5, 0.5, 0.5], ["Cu", "4k", 0.094, 0.6656, 0.5], ["O", "4j", 0.0898, 0.6518, 0], ["O", "4k", 0.105, 0.234, 0.5], ["O", "4k", 0.2871, 0.5549, 0.5]]}}, "values": {"formation_energy_eV_per_atom": -2.305, "energy_above_hull_meV_per_atom": 6, "cohesive_energy_eV_per_atom": 5.55, "band_gap_eV": 0.64, "gap_is_direct": false, "least_direct_gap_eV": 0.93, "density_g_per_cm3": 6.92, "volume_Å3_per_atom": 13.11, "magnetic_order": "antiferromagnetic", "kind_of_order_is_decided_in_this_method": true, "net_moment_μB_per_formula_unit": 0.0, "dimensions_of_bonding": 3, "is_polar": false, "nearest_neighbours_Å": {"Cu–O": 1.9, "La–O": 2.43, "Ba–O": 2.93}, "neighbours": {"Ba": "12 O (8 at 2.93 and 4 at 3.10 Å) [BaO₁₂ cuboctahedron]", "La": "9 O at 2.43 to 2.94 Å", "Cu1": "4 O at 1.90 Å [CuO₄ square]", "Cu2": "5 O (4 at 1.92 to 1.94 and 1 at 2.30 Å) [CuO₅ square pyramid]", "O1": "2 Cu at 1.93 Å (172° apart), 3 La (1 at 2.54, 1 at 2.61 and 1 at 2.75 Å) and 1 Ba at 3.10 Å", "O2": "2 Cu at 1.92 and 2.30 Å, 2 La at 2.43 Å and 2 Ba at 2.93 Å", "O3": "2 Cu at 1.90 and 1.94 Å (164° apart) and 4 La (2 at 2.60 and 2 at 2.94 Å)"}, "shortest_distances_of_other_pairs_Å": {"La–Cu": 3.23, "Cu–Cu": 3.35, "Ba–Cu": 3.55, "Ba–La": 3.68, "Ba–Ba": 3.85, "La–La": 3.85}, "lowest_mixture_of_other_formulas": [{"formula": "La2CuO4", "space_group": "I4/mmm", "share_of_atoms": 0.557, "formation_energy_eV_per_atom": -2.874, "structure_is_from": "the Materials Project"}, {"formula": "Ba2LaCu4O8", "space_group": "Cmmm", "share_of_atoms": 0.171, "formation_energy_eV_per_atom": -1.875, "structure_is_by_analogy": true}, {"formula": "CuO", "space_group": "C2/c", "share_of_atoms": 0.136, "formation_energy_eV_per_atom": -0.771, "structure_is_from": "the Materials Project"}, {"formula": "Ba2LaCu3O6", "space_group": "P4/mmm", "share_of_atoms": 0.136, "formation_energy_eV_per_atom": -2.101, "structure_is_from": "the Materials Project"}], "energy_above_that_mixture_meV_per_atom": 6}, "notes_on_the_results": {"notes": ["Through its 12 O, Ba shares faces with 2 Ba, 4 La and 8 Cu, and corners with 12 La. Through its 9 O, La shares faces with 1 Ba, 4 La and 2 Cu, edges with 1 La and 6 Cu, and corners with 3 Ba and 6 La. Through its 4 O, Cu1 shares edges with 8 La, and corners with 4 Cu (Cu–O–Cu 164°). Through its 5 O, Cu2 shares faces with 2 Ba and 2 La, edges with 4 La, and corners with 5 Cu (Cu–O–Cu 164 to 175°).", "Without a U, the gap in r²SCAN of a compound with moments on an open d shell can be several times too narrow."]}, "run_times": {"relaxation_and_ground_state": ["The learned potential PET-MAD, first guess at the structure, which DFT may not use (22 atoms): 19 s on 4 vCPUs (AMD EPYC).", "r²SCAN single point, 3 runs (22 atoms): from 21 s (90 k-points, light settings) to 31 s (32 k-points, spin-polarised) on 4 vCPUs (AMD EPYC), summing to 79 s.", "r²SCAN single point, 20 runs (spin-polarised): from 11 s to 33 s (both of those: 22 atoms, 90 k-points, light settings) on 16 vCPUs, summing to 6.3 min.", "r²SCAN relaxation, 3 runs (spin-polarised): from 26 s (44 atoms, 36 k-points, 6 steps) to 31 s (22 atoms, 126 k-points, 8 steps) on 16 vCPUs (AMD EPYC), summing to 86 s.", "r²SCAN single point, 2 runs (44 atoms, spin-polarised, light settings): 25 s (45 k-points) and 31 s (54 k-points) on 16 vCPUs (AMD EPYC).", "r²SCAN single point with band energies, 2 runs (44 atoms, 72 k-points, spin-polarised): 41 s (bands at 17 k-points) and 1.7 min (bands at 53 k-points) on 16 vCPUs.", "Together these used 3.0 vCPU-hours."]}}